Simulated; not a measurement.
{"material": "amorphous SiO₂/largely crystalline HfO₂ with an oxide layer of 75% P and 25% Zr", "family": "dipole layers between amorphous silica and largely crystalline hafnia", "design": {"dopant": "Zr", "codopant": "P", "share": 75}, "added_cations_1e14_per_cm2": {"P": 5.44, "Zr": 1.81}, "method": "Learned potentials made this structure. NEP89 quenched the two films, and PET-MAD relaxed them, and then, with every mass set to 25 u, melted the middle of the stack at 5000 K, held it at 3200 K for 4.5 ps, cooled it to 1400 K in 9 ps and then to 100 K, and relaxed it. r²SCAN at 500 eV (PAW, Γ point, dipole correction) then relaxed it for up to 12 steps, towards 0.12 eV/Å. Atoms tagged 0 stayed where the potentials put them, and those tagged 2 moved as one body. The undoped stacks' and crystalline oxides' values were calculated beforehand in the DFT code, with the same PAW files. A threshold shift is the vacuum step of a blank, which is the same stack with a layer of HfO₂, less this stack's. In trials with P alone, no chain of bonds joined the silica to the hafnia in 3 of 16 cells. The shift of such a cell is that of two separate faces with the oxide between them, and not of a bonded gate stack.", "check_against_measurements": "This method missed its check: for six elements, differences between mean shifts were 0.32 V off, where 0.25 was allowed and predicting no change gives 0.44. That supports a large change's direction, and not its size. The other quantities are unchecked. No measured shift was compared for P. No measured shift was compared for Zr.", "limits": "There is no silicon channel, gate metal or fixed charge, and the layer was put at the interface by hand. The potentials have no explicit long-range electrostatics. PET-MAD's energies favour large dipoles more than r²SCAN's do, so it probably exaggerates differences between layers. The slab's free faces can set its gap. The melt's height is fixed by an assumed volume for each oxide, which the added thickness mostly repeats.", "note": "This is one small glass. Its step scatters from glass to glass by 0.6 to 1.2 V, depending on the layer, so only the mean of many is a prediction. A state's shares are as the DFT code divides it among the atoms, and another division would give other shares.", "zero_of_the_shifts": "The blank only adds HfO₂ to HfO₂, which should shift nothing, yet its vacuum step lies 0.26 ± 0.05 V from that of the stack with no layer, for an unknown cause. So the zero of these shifts is unsure by about that much, and those from the blank were mostly more negative than the measured ones.", "threshold_shift_of_all_cells_V": {"mean": -0.471, "standard_error": 0.108, "cells": 128, "mean_from_the_stack_with_no_layer": -0.206}, "r2SCAN": {"vacuum_step_hafnia_less_silica_eV": -1.22, "slab_gap_eV": 4.27, "highest_filled_state_shares": {"Si": 0.0, "O": 0.96, "Hf": 0.04, "P": 0.0, "Zr": 0.0}, "lowest_empty_state_shares": {"Si": 0.0, "O": 0.39, "Hf": 0.14, "P": 0.02, "Zr": 0.45}, "threshold_shift_V": -0.185, "largest_force_left_eV_per_angstrom": 0.61, "dopants": {"P": {"effective_coordination_number": 3.96, "oxygen_bond_angstrom": 1.535, "share_of_its_oxygens_on_Si": 0.09, "share_of_its_oxygens_on_Hf": 0.74}, "Zr": {"effective_coordination_number": 4.93, "oxygen_bond_angstrom": 2.062, "share_of_its_oxygens_on_Si": 0.2, "share_of_its_oxygens_on_Hf": 0.5}}, "Si_O_Si_bridges": 46, "oxygens_on_one_Si": 4, "O_O_bonds": 0}, "structure_from_the_learned_potentials": {"cell_angstrom": [10.5, 10.5, 30.0], "elements": "Si O Si O O Si Si O Si O O O O Si O Si O O O O Si O Si O O Si Si Si O O O O Si O O Si O O O Si O O O Si O Si O O O O O O O Si Si O O O O O O O Si Si Si O Si O O Si O O O Hf O O O Hf Hf O Hf O O O O O O O O O O Hf O O O Hf O O O Hf O O O O O Hf O O O Hf O Hf O Hf Hf O Hf O O O O O Hf Hf O Hf Hf O O O Hf O Hf Hf O O Hf O O O Hf O Hf Hf O P O O P O O O O P O O O P O Zr O O O P Zr O P O O O O", "tags": "000011000110111111111010000111101010110101001101010011001110000000001100122111212212122122211111112122112221221221221211122211112212211221222111111111111111111111111111111", "positions_angstrom": [[4.75, 7.036, 8.674], [2.42, 5.132, 5.928], [0.911, 1.338, 6.193], [9.968, 1.146, 5.424], [8.26, 0.27, 11.931], [7.486, 5.808, 9.306], [4.015, 5.354, 6.306], [6.361, 6.863, 8.884], [9.177, 10.267, 5.857], [10.439, 8.395, 9.981], [7.544, 7.217, 12.496], [8.077, 5.046, 8.027], [8.947, 4.882, 12.106], [4.159, 0.776, 11.048], [5.557, 0.711, 11.903], [0.419, 8.457, 11.544], [2.807, 4.408, 10.454], [10.055, 7.331, 12.321], [4.499, 0.923, 9.461], [1.954, 7.92, 11.679], [1.53, 4.63, 9.503], [4.184, 5.686, 7.915], [3.082, 8.433, 10.617], [8.884, 2.545, 8.139], [4.571, 6.675, 5.518], [6.017, 2.934, 6.281], [1.333, 4.062, 6.522], [7.02, 1.155, 11.395], [3.567, 9.805, 11.262], [6.89, 4.714, 10.292], [2.308, 8.655, 9.214], [9.097, 10.41, 7.497], [10.195, 3.817, 12.03], [2.568, 8.235, 5.537], [3.076, 1.902, 11.586], [8.727, 3.839, 7.166], [0.224, 9.995, 12.057], [7.356, 2.655, 11.895], [7.56, 3.459, 6.077], [8.807, 6.47, 11.776], [10.188, 4.301, 6.529], [7.053, 1.11, 9.764], [1.618, 2.688, 5.687], [0.97, 7.788, 8.89], [1.191, 6.186, 9.14], [9.778, 0.714, 11.533], [4.386, 8.223, 7.614], [10.078, 2.197, 12.158], [6.209, 0.022, 7.533], [9.881, 0.821, 9.932], [0.701, 8.116, 7.355], [10.209, 9.089, 5.337], [3.472, 4.279, 13.033], [3.511, 3.502, 11.598], [6.171, 10.5, 5.903], [0.667, 1.459, 7.793], [8.601, 6.592, 10.181], [5.011, 3.302, 11.05], [4.212, 7.344, 10.185], [5.818, 1.536, 5.442], [7.659, 10.104, 5.327], [1.819, 3.884, 8.044], [4.148, 8.184, 5.992], [5.887, 1.155, 8.643], [1.2, 8.951, 6.051], [4.926, 4.071, 5.889], [9.696, 1.158, 8.383], [5.078, 9.391, 5.402], [0.351, 4.101, 10.553], [6.4, 3.916, 11.575], [1.77, 10.483, 6.063], [5.759, 2.565, 7.852], [1.732, 0.142, 20.949], [4.312, 2.416, 24.248], [0.312, 9.42, 22.66], [8.329, 6.876, 17.084], [2.42, 5.544, 19.255], [3.468, 9.534, 20.672], [6.978, 7.666, 23.146], [0.334, 6.531, 18.398], [4.314, 5.915, 24.247], [3.169, 0.667, 24.67], [6.944, 1.806, 20.212], [5.611, 7.665, 24.618], [0.16, 9.429, 18.512], [0.314, 5.918, 22.66], [5.562, 9.419, 22.662], [8.127, 0.448, 16.915], [0.359, 4.166, 24.615], [8.088, 2.416, 22.857], [8.09, 5.917, 22.855], [0.516, 6.132, 20.365], [4.351, 7.728, 20.568], [3.943, 1.29, 16.915], [6.608, 4.201, 21.015], [5.484, 6.151, 20.55], [0.059, 3.212, 15.748], [9.131, 2.03, 18.842], [8.418, 4.167, 24.668], [8.277, 6.975, 19.231], [5.559, 2.418, 22.661], [3.17, 7.667, 24.669], [3.064, 2.995, 19.221], [9.692, 8.931, 16.183], [0.309, 2.415, 22.657], [9.563, 2.415, 24.245], [3.167, 4.167, 24.673], [1.63, 7.823, 20.978], [5.609, 4.165, 24.617], [9.566, 9.416, 24.248], [7.789, 8.871, 18.577], [9.563, 5.915, 24.245], [0.362, 0.668, 24.617], [7.396, 5.287, 16.375], [1.727, 4.167, 23.144], [2.84, 9.417, 22.858], [9.488, 1.918, 16.927], [5.562, 5.916, 22.66], [3.648, 7.326, 17.852], [7.042, 7.288, 20.86], [9.16, 5.071, 19.85], [8.42, 0.668, 24.672], [4.314, 9.417, 24.247], [6.977, 0.667, 23.147], [5.919, 7.653, 16.796], [7.781, 0.377, 19.08], [7.752, 8.823, 16.541], [6.736, 5.598, 18.762], [2.837, 2.417, 22.859], [2.841, 5.916, 22.858], [5.092, 2.522, 20.581], [5.61, 0.668, 24.619], [1.726, 0.666, 23.143], [0.121, 9.456, 20.557], [9.651, 7.619, 20.562], [8.089, 9.417, 22.864], [1.728, 7.666, 23.144], [4.497, 0.689, 20.823], [8.42, 7.664, 24.672], [0.361, 7.668, 24.616], [6.976, 4.166, 23.144], [5.604, 3.255, 18.661], [1.86, 6.383, 17.173], [7.738, 3.699, 19.343], [1.511, 4.186, 20.956], [4.334, 10.471, 17.604], [3.826, 6.979, 15.474], [6.106, 4.751, 12.893], [10.421, 4.536, 14.965], [5.45, 4.403, 15.858], [0.409, 4.237, 13.485], [8.925, 10.417, 20.565], [0.795, 5.644, 15.533], [6.652, 7.514, 13.724], [5.756, 0.013, 18.124], [6.752, 6.319, 14.71], [7.135, 8.743, 14.49], [0.41, 9.449, 16.989], [3.342, 10.019, 18.66], [4.731, 5.438, 14.123], [4.229, 9.38, 16.419], [8.943, 4.939, 15.0], [2.852, 4.594, 16.881], [2.736, 4.258, 20.017], [4.244, 3.327, 17.203], [8.094, 3.608, 17.21], [4.42, 7.792, 16.636], [4.036, 4.458, 20.849], [0.491, 0.474, 16.654], [1.546, 8.501, 16.641], [5.206, 7.412, 13.269]]}, "structure_after_r2SCAN": {"cell_angstrom": [10.5, 10.5, 30.0], "elements": "Si O Si O O Si Si O Si O O O O Si O Si O O O O Si O Si O O Si Si Si O O O O Si O O Si O O O Si O O O Si O Si O O O O O O O Si Si O O O O O O O Si Si Si O Si O O Si O O O Hf O O O Hf Hf O Hf O O O O O O O O O O Hf O O O Hf O O O Hf O O O O O Hf O O O Hf O Hf O Hf Hf O Hf O O O O O Hf Hf O Hf Hf O O O Hf O Hf Hf O O Hf O O O Hf O Hf Hf O P O O P O O O O P O O O P O Zr O O O P Zr O P O O O O", "tags": "000011000110111111111010000111101010110101001101010011001110000000001100122111212212122122211111112122112221221221221211122211112212211221222111111111111111111111111111111", "positions_angstrom": [[4.75, 7.036, 8.674], [2.42, 5.132, 5.928], [0.911, 1.338, 6.193], [9.968, 1.146, 5.424], [8.262, 0.203, 11.917], [7.484, 5.804, 9.29], [4.015, 5.354, 6.306], [6.361, 6.863, 8.884], [9.177, 10.267, 5.857], [10.434, 8.376, 9.981], [7.508, 7.089, 12.404], [8.077, 5.046, 8.027], [8.967, 4.803, 12.017], [4.172, 0.702, 11.03], [5.571, 0.676, 11.887], [0.405, 8.408, 11.549], [2.74, 4.368, 10.511], [10.036, 7.276, 12.305], [4.505, 0.863, 9.444], [1.935, 7.872, 11.67], [1.529, 4.62, 9.479], [4.184, 5.686, 7.915], [3.07, 8.387, 10.624], [8.884, 2.545, 8.139], [4.571, 6.675, 5.518], [6.017, 2.934, 6.281], [1.333, 4.062, 6.522], [7.034, 1.087, 11.359], [3.608, 9.729, 11.278], [6.872, 4.69, 10.233], [2.299, 8.664, 9.228], [9.097, 10.41, 7.497], [10.197, 3.742, 11.85], [2.568, 8.235, 5.537], [3.08, 1.818, 11.54], [8.727, 3.839, 7.166], [0.226, 9.948, 12.061], [7.379, 2.598, 11.789], [7.56, 3.459, 6.077], [8.815, 6.395, 11.73], [10.188, 4.301, 6.529], [7.065, 1.052, 9.736], [1.618, 2.688, 5.687], [0.97, 7.788, 8.89], [1.222, 6.188, 9.143], [9.777, 0.648, 11.509], [4.386, 8.223, 7.614], [10.067, 2.142, 12.099], [6.209, 0.022, 7.533], [9.881, 0.768, 9.914], [0.701, 8.116, 7.355], [10.209, 9.089, 5.337], [3.541, 4.07, 13.044], [3.514, 3.407, 11.562], [6.171, 10.5, 5.903], [0.667, 1.459, 7.793], [8.632, 6.558, 10.138], [4.997, 3.246, 10.945], [4.184, 7.294, 10.176], [5.818, 1.536, 5.442], [7.659, 10.104, 5.327], [1.819, 3.884, 8.044], [4.148, 8.184, 5.992], [5.887, 1.155, 8.643], [1.2, 8.951, 6.051], [4.926, 4.071, 5.889], [9.696, 1.158, 8.383], [5.078, 9.391, 5.402], [0.276, 4.004, 10.355], [6.396, 3.839, 11.476], [1.77, 10.483, 6.063], [5.759, 2.565, 7.852], [2.451, -0.452, 20.613], [4.937, 1.827, 23.925], [0.937, 8.83, 22.337], [8.494, 6.667, 16.844], [2.699, 5.002, 18.889], [4.212, 9.031, 20.319], [7.603, 7.077, 22.822], [0.556, 6.138, 18.15], [4.94, 5.325, 23.924], [3.794, 0.077, 24.347], [7.612, 1.312, 19.697], [6.236, 7.075, 24.295], [0.263, 9.262, 18.222], [0.939, 5.329, 22.337], [6.187, 8.829, 22.338], [8.634, 0.215, 16.784], [0.984, 3.576, 24.292], [8.713, 1.827, 22.534], [8.715, 5.327, 22.532], [0.957, 5.596, 20.13], [4.952, 7.174, 20.201], [4.252, 0.905, 16.444], [7.144, 3.625, 20.671], [6.079, 5.594, 20.238], [0.399, 2.946, 15.284], [9.95, 1.784, 18.516], [9.043, 3.577, 24.345], [8.818, 6.626, 18.904], [6.184, 1.828, 22.338], [3.795, 7.078, 24.346], [3.349, 2.518, 18.736], [9.811, 8.659, 15.924], [0.934, 1.826, 22.334], [10.189, 1.826, 23.921], [3.793, 3.578, 24.35], [2.184, 7.217, 20.664], [6.235, 3.576, 24.294], [10.192, 8.826, 23.925], [8.157, 8.593, 18.504], [10.188, 5.326, 23.922], [0.987, 0.078, 24.294], [7.7, 4.972, 16.19], [2.352, 3.577, 22.821], [3.465, 8.828, 22.535], [9.968, 1.637, 16.566], [6.188, 5.326, 22.337], [3.716, 7.093, 17.744], [7.607, 6.736, 20.599], [9.646, 4.625, 19.642], [9.046, 0.079, 24.349], [4.939, 8.827, 23.924], [7.602, 0.077, 22.823], [6.0, 7.327, 16.738], [8.89, -0.027, 18.956], [7.827, 8.672, 16.454], [7.277, 5.133, 18.467], [3.462, 1.828, 22.536], [3.466, 5.326, 22.535], [5.766, 2.0, 20.222], [6.235, 0.079, 24.296], [2.352, 0.076, 22.82], [0.826, 8.904, 20.271], [10.179, 7.193, 20.302], [8.714, 8.827, 22.541], [2.354, 7.077, 22.82], [5.275, 0.136, 20.506], [9.045, 7.074, 24.348], [0.986, 7.078, 24.293], [7.601, 3.577, 22.82], [5.987, 2.754, 18.31], [2.123, 5.977, 16.923], [8.358, 3.254, 18.987], [2.033, 3.636, 20.662], [4.71, 10.071, 17.029], [3.875, 6.581, 15.428], [6.157, 4.616, 12.822], [10.691, 4.332, 14.653], [5.836, 4.041, 15.696], [0.611, 4.215, 13.141], [9.838, 10.159, 20.58], [1.079, 5.401, 15.253], [6.692, 7.299, 13.705], [6.215, -0.48, 17.105], [6.924, 6.093, 14.644], [7.167, 8.547, 14.434], [0.567, 9.123, 16.66], [4.042, 9.709, 18.344], [4.831, 5.128, 14.164], [4.244, 8.944, 16.006], [9.22, 4.718, 14.777], [3.218, 4.213, 16.458], [3.154, 3.731, 19.622], [4.584, 2.894, 16.898], [8.57, 3.274, 16.926], [4.518, 7.459, 16.515], [4.515, 3.912, 20.352], [0.857, 0.095, 16.247], [1.651, 8.096, 16.442], [5.23, 7.171, 13.34]]}, "run_times": ["melt and quench of 2 cells with the learned potential PET-MAD, 64 runs (171 atoms): 2,041 to 5,690 s each on 4 vCPUs (AMD EPYC, Intel Xeon).", "r²SCAN relaxation, 128 runs (171 atoms): 149 to 889 s each on 16 vCPUs (AMD EPYC, Intel Xeon).", "HSE06 single point, 4 runs (171 atoms): 454 to 640 s each on 16 vCPUs (AMD EPYC, Intel Xeon)."]}